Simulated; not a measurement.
{"material": "amorphous SiO₂/largely crystalline HfO₂ with an oxide layer of Sr", "family": "dipole layers between amorphous silica and largely crystalline hafnia", "design": {"dopant": "Sr", "codopant": null, "share": 50}, "added_cations_1e14_per_cm2": {"Sr": 7.26}, "method": "Learned potentials made this structure. NEP89 quenched the two films, and PET-MAD relaxed them, and then, with every mass set to 25 u, melted the middle of the stack at 5000 K, held it at 3200 K for 4.5 ps, cooled it to 1400 K in 9 ps and then to 100 K, and relaxed it. r²SCAN at 500 eV (PAW, Γ point, dipole correction) then relaxed it for up to 12 steps, towards 0.12 eV/Å. Atoms tagged 0 stayed where the potentials put them, and those tagged 2 moved as one body. The undoped stacks' and crystalline oxides' values were calculated beforehand in the DFT code, with the same PAW files. A threshold shift is the vacuum step of a blank, which is the same stack with a layer of HfO₂, less this stack's.", "check_against_measurements": "This method missed its check: for six elements, differences between mean shifts were 0.32 V off, where 0.25 was allowed and predicting no change gives 0.44. That supports a large change's direction, and not its size. The other quantities are unchecked. Measured with Sr alone, in other stacks: the most negative of five caps of unknown dose (Kirsch et al., Applied Physics Letters, 2008), whose shifts were 0.25 to 0.6 V in size (Sivasubramani et al., VLSI Symposium 2007).", "limits": "There is no silicon channel, gate metal or fixed charge, and the layer was put at the interface by hand. The potentials have no explicit long-range electrostatics. PET-MAD's energies favour large dipoles more than r²SCAN's do, so it probably exaggerates differences between layers. The slab's free faces can set its gap. The melt's height is fixed by an assumed volume for each oxide, which the added thickness mostly repeats.", "note": "This is one small glass. Its step scatters from glass to glass by 0.6 to 1.2 V, depending on the layer, so only the mean of many is a prediction. A state's shares are as the DFT code divides it among the atoms, and another division would give other shares.", "zero_of_the_shifts": "The blank only adds HfO₂ to HfO₂, which should shift nothing, yet its vacuum step lies 0.26 ± 0.05 V from that of the stack with no layer, for an unknown cause. So the zero of these shifts is unsure by about that much, and those from the blank were mostly more negative than the measured ones.", "threshold_shift_of_all_cells_V": {"mean": -1.185, "standard_error": 0.085, "cells": 127, "mean_from_the_stack_with_no_layer": -0.909}, "r2SCAN": {"vacuum_step_hafnia_less_silica_eV": 0.249, "slab_gap_eV": 3.621, "highest_filled_state_shares": {"Si": 0.0, "O": 0.95, "Hf": 0.05, "Sr": 0.0}, "lowest_empty_state_shares": {"Si": 0.16, "O": 0.65, "Hf": 0.07, "Sr": 0.11}, "threshold_shift_V": -1.497, "largest_force_left_eV_per_angstrom": 0.186, "dopants": {"Sr": {"effective_coordination_number": 4.74, "oxygen_bond_angstrom": 2.535, "share_of_its_oxygens_on_Si": 0.47, "share_of_its_oxygens_on_Hf": 0.68}}, "Si_O_Si_bridges": 41, "oxygens_on_one_Si": 14, "O_O_bonds": 0}, "structure_from_the_learned_potentials": {"cell_angstrom": [10.5, 10.5, 29.0], "elements": "Si O O O O O O Si O Si O O Si O Si Si O O O O O O O Si O Si Si Si O Si O O Si O Si O O O Si Si O O O O O O Si Si O O O O O O Si Si O O O O O Si Si O O O O Si O Si O Si Hf O O Hf O O Hf Hf Hf O O Hf O O Hf O O O O O O Hf Hf O O Hf O O O O O O O O Hf O O Hf O O Hf Hf O O Hf O O O O O O Hf O Hf O O O Hf O O O Hf Hf Hf Hf O O O O O Hf Hf O Sr O O Sr O Sr O Sr Sr O O Sr Sr Sr O", "tags": "1110101010101110100110010101011000111110100101100001110011010011010000012111122211122211212122121112111211122212212212112221211112122121212122221111111111111111", "positions_angstrom": [[8.67, 2.488, 11.064], [1.098, 1.94, 12.228], [5.39, 3.801, 10.603], [4.388, 4.452, 6.091], [6.052, 8.228, 10.733], [7.135, 4.186, 6.024], [9.574, 1.145, 10.792], [8.097, 5.47, 6.4], [8.35, 3.342, 9.731], [2.338, 1.19, 5.836], [6.342, 1.101, 9.84], [5.652, 2.505, 7.469], [5.748, 5.155, 9.843], [7.234, 5.658, 10.301], [0.199, 3.122, 13.007], [0.326, 8.301, 8.461], [1.214, 8.51, 15.312], [5.387, 7.601, 8.069], [7.51, 8.94, 7.002], [6.521, 10.172, 12.204], [7.813, 6.454, 15.147], [2.685, 3.723, 7.804], [7.8, 0.941, 7.593], [4.922, 7.844, 9.626], [9.202, 10.196, 5.447], [6.213, 1.052, 11.456], [0.176, 9.542, 5.778], [0.424, 9.327, 16.532], [9.549, 5.746, 5.699], [4.121, 2.893, 11.044], [3.236, 3.852, 11.967], [5.148, 8.707, 5.807], [6.307, 1.23, 8.24], [0.181, 9.492, 7.393], [0.71, 1.24, 10.802], [1.029, 4.48, 13.187], [9.706, 8.471, 9.527], [4.537, 6.263, 10.043], [8.591, 4.972, 9.55], [5.132, 10.328, 6.064], [7.373, 2.074, 11.979], [1.743, 5.409, 5.864], [5.978, 4.854, 8.305], [3.821, 8.937, 10.073], [0.517, 6.892, 7.671], [3.464, 2.249, 9.686], [7.693, 7.91, 14.372], [0.481, 6.482, 6.097], [0.49, 7.967, 5.311], [2.345, 2.781, 5.378], [3.814, 0.568, 5.518], [9.034, 8.2, 13.549], [1.796, 8.225, 9.13], [1.8, 7.798, 11.658], [2.765, 4.144, 6.233], [6.256, 7.944, 6.739], [9.834, 5.612, 10.289], [6.544, 7.631, 13.141], [8.501, 5.274, 7.975], [4.752, 1.634, 11.889], [6.557, 0.323, 5.401], [7.849, 10.387, 6.332], [5.667, 8.75, 12.322], [1.592, 10.378, 10.744], [1.267, 0.123, 5.206], [0.987, 2.292, 9.553], [5.297, 0.058, 7.689], [2.272, 2.344, 8.549], [1.971, 1.234, 7.419], [5.749, 4.013, 6.915], [7.004, 6.656, 6.12], [2.24, 8.865, 10.552], [10.191, 2.214, 23.359], [3.615, 6.529, 17.377], [4.866, 4.567, 19.034], [0.012, 5.66, 19.775], [6.913, 8.726, 17.972], [3.793, 3.963, 23.785], [2.351, 7.461, 22.263], [4.942, 5.711, 23.351], [3.047, 4.186, 14.056], [7.492, 7.559, 20.151], [0.482, 0.403, 16.128], [10.189, 5.713, 23.367], [6.191, 5.712, 21.766], [6.233, 0.461, 23.733], [1.274, 2.437, 19.68], [2.143, 0.534, 20.127], [9.042, 7.464, 23.794], [9.484, 8.816, 17.02], [9.045, 0.47, 23.793], [6.887, 1.426, 16.844], [9.042, 3.962, 23.789], [4.94, 9.209, 23.357], [1.242, 9.236, 19.682], [0.941, 9.206, 21.782], [4.905, 10.29, 18.455], [0.476, 2.378, 16.136], [1.692, 2.461, 17.732], [0.984, 3.965, 23.732], [9.244, 3.436, 16.626], [0.115, 5.942, 15.945], [2.336, 4.042, 20.145], [3.469, 9.21, 21.969], [7.48, 4.096, 20.182], [10.23, 7.78, 19.805], [1.807, 6.815, 16.612], [8.72, 2.214, 21.97], [0.985, 0.463, 23.732], [7.606, 7.463, 22.26], [10.155, 10.429, 19.177], [3.793, 7.461, 23.784], [10.192, 9.213, 23.369], [6.611, 5.619, 19.34], [8.719, 9.215, 21.982], [3.465, 5.712, 21.968], [8.735, 8.932, 18.999], [0.948, 2.212, 21.776], [4.85, 3.902, 14.843], [7.509, 10.404, 19.952], [0.939, 5.716, 21.78], [3.472, 2.21, 21.975], [6.234, 3.968, 23.732], [3.429, 5.898, 19.294], [3.794, 0.459, 23.788], [5.819, 9.03, 19.675], [2.37, 7.525, 20.188], [2.18, 2.724, 15.072], [6.841, 5.168, 17.316], [7.607, 0.464, 22.265], [5.016, 7.15, 19.608], [8.718, 5.714, 21.979], [6.233, 7.458, 23.728], [8.796, 5.43, 16.702], [7.604, 3.965, 22.26], [6.011, 10.186, 16.712], [4.94, 2.212, 23.364], [1.38, 5.802, 18.37], [6.194, 2.218, 21.781], [1.518, 8.754, 17.675], [0.983, 7.464, 23.741], [6.194, 9.208, 21.775], [2.355, 3.961, 22.259], [2.356, 0.46, 22.261], [8.924, 5.929, 18.586], [4.159, 2.415, 17.12], [10.184, 3.602, 19.608], [6.899, 9.006, 15.253], [7.362, 2.654, 14.906], [2.735, 5.972, 14.878], [2.836, 10.384, 14.175], [4.456, 0.399, 15.718], [5.338, 6.2, 15.737], [8.463, 7.723, 11.205], [4.216, 8.974, 12.849], [9.465, 3.498, 12.021], [0.535, 6.89, 13.639], [8.109, 2.144, 19.023], [1.694, 5.702, 10.292], [9.994, 2.467, 14.291]]}, "structure_after_r2SCAN": {"cell_angstrom": [10.5, 10.5, 29.0], "elements": "Si O O O O O O Si O Si O O Si O Si Si O O O O O O O Si O Si Si Si O Si O O Si O Si O O O Si Si O O O O O O Si Si O O O O O O Si Si O O O O O Si Si O O O O Si O Si O Si Hf O O Hf O O Hf Hf Hf O O Hf O O Hf O O O O O O Hf Hf O O Hf O O O O O O O O Hf O O Hf O O Hf Hf O O Hf O O O O O O Hf O Hf O O O Hf O O O Hf Hf Hf Hf O O O O O Hf Hf O Sr O O Sr O Sr O Sr Sr O O Sr Sr Sr O", "tags": "1110101010101110100110010101011000111110100101100001110011010011010000012111122211122211212122121112111211122212212212112221211112122121212122221111111111111111", "positions_angstrom": [[8.803, 2.509, 11.125], [1.27, 2.086, 12.193], [5.527, 3.696, 10.519], [4.388, 4.452, 6.091], [6.173, 8.173, 10.773], [7.135, 4.186, 6.024], [9.695, 1.158, 10.899], [8.097, 5.47, 6.4], [8.502, 3.306, 9.746], [2.338, 1.19, 5.836], [6.386, 1.085, 9.83], [5.652, 2.505, 7.469], [5.837, 5.111, 9.858], [7.326, 5.589, 10.308], [0.44, 3.317, 12.977], [0.326, 8.301, 8.461], [1.826, 8.698, 15.252], [5.387, 7.601, 8.069], [7.51, 8.94, 7.002], [6.665, 10.192, 12.17], [8.424, 6.672, 15.082], [2.685, 3.723, 7.804], [7.8, 0.941, 7.593], [5.018, 7.812, 9.672], [9.202, 10.196, 5.447], [6.316, 1.069, 11.45], [0.176, 9.542, 5.778], [1.111, 9.568, 16.464], [9.549, 5.746, 5.699], [4.222, 2.852, 10.973], [3.408, 3.908, 11.848], [5.148, 8.707, 5.807], [6.307, 1.23, 8.24], [0.181, 9.492, 7.393], [0.822, 1.278, 10.853], [1.241, 4.714, 12.96], [9.695, 8.475, 9.505], [4.652, 6.23, 10.1], [8.68, 4.932, 9.536], [5.132, 10.328, 6.064], [7.458, 2.11, 11.961], [1.743, 5.409, 5.864], [5.978, 4.854, 8.305], [3.912, 8.904, 10.091], [0.517, 6.892, 7.671], [3.506, 2.213, 9.646], [8.151, 8.107, 14.312], [0.481, 6.482, 6.097], [0.49, 7.967, 5.311], [2.345, 2.781, 5.378], [3.814, 0.568, 5.518], [9.401, 8.444, 13.384], [1.826, 8.381, 9.046], [1.897, 7.795, 11.564], [2.765, 4.144, 6.233], [6.256, 7.944, 6.739], [9.938, 5.582, 10.225], [6.892, 7.721, 13.194], [8.501, 5.274, 7.975], [4.824, 1.607, 11.868], [6.557, 0.323, 5.401], [7.849, 10.387, 6.332], [5.891, 8.742, 12.366], [1.709, 10.424, 10.771], [1.267, 0.123, 5.206], [1.015, 2.314, 9.562], [5.297, 0.058, 7.689], [2.272, 2.344, 8.549], [1.971, 1.234, 7.419], [5.749, 4.013, 6.915], [7.004, 6.656, 6.12], [2.311, 8.898, 10.492], [11.0, 2.457, 23.265], [4.258, 6.709, 17.287], [5.574, 4.766, 19.025], [0.641, 5.97, 19.746], [7.623, 8.996, 17.936], [4.602, 4.206, 23.691], [3.159, 7.704, 22.17], [5.75, 5.954, 23.258], [3.535, 4.383, 13.914], [8.239, 7.812, 20.07], [1.225, 0.62, 15.999], [10.998, 5.956, 23.273], [7.0, 5.955, 21.673], [7.042, 0.704, 23.639], [1.896, 2.688, 19.616], [2.955, 0.809, 19.993], [9.85, 7.707, 23.7], [10.16, 9.127, 16.967], [9.853, 0.713, 23.7], [7.544, 1.64, 16.874], [9.851, 4.205, 23.695], [5.748, 9.452, 23.263], [2.014, 9.503, 19.601], [1.749, 9.449, 21.688], [5.599, 10.519, 18.511], [1.087, 2.6, 16.09], [2.318, 2.68, 17.663], [1.793, 4.208, 23.638], [9.919, 3.649, 16.756], [0.715, 6.148, 15.958], [3.132, 4.175, 20.022], [4.277, 9.453, 21.876], [8.219, 4.33, 20.09], [10.96, 8.075, 19.73], [2.428, 7.012, 16.558], [9.529, 2.457, 21.876], [1.793, 0.706, 23.638], [8.415, 7.706, 22.166], [10.926, 10.732, 19.118], [4.601, 7.704, 23.69], [11.0, 9.456, 23.275], [7.316, 5.834, 19.272], [9.528, 9.458, 21.889], [4.274, 5.955, 21.874], [9.466, 9.238, 18.944], [1.756, 2.455, 21.682], [5.405, 4.196, 14.403], [8.264, 10.674, 19.893], [1.748, 5.959, 21.686], [4.28, 2.453, 21.881], [7.042, 4.211, 23.638], [4.119, 6.109, 19.214], [4.602, 0.702, 23.694], [6.557, 9.201, 19.654], [3.151, 7.803, 20.087], [2.627, 2.938, 14.85], [7.459, 5.312, 17.219], [8.416, 0.707, 22.172], [5.747, 7.345, 19.509], [9.527, 5.957, 21.885], [7.041, 7.701, 23.634], [9.41, 5.608, 16.669], [8.413, 4.208, 22.166], [6.66, 10.418, 16.7], [5.748, 2.454, 23.27], [2.046, 6.058, 18.371], [7.002, 2.461, 21.688], [2.22, 9.006, 17.589], [1.792, 7.707, 23.648], [7.002, 9.45, 21.681], [3.164, 4.204, 22.165], [3.165, 0.703, 22.167], [9.558, 6.193, 18.515], [4.841, 2.274, 18.07], [10.883, 3.93, 19.643], [7.403, 9.212, 15.205], [7.681, 2.943, 14.914], [3.228, 6.113, 14.815], [3.412, 10.692, 14.298], [5.06, 0.68, 15.85], [5.894, 6.321, 15.603], [8.64, 7.599, 11.227], [4.467, 8.922, 12.979], [9.564, 3.531, 12.103], [0.891, 7.129, 13.693], [8.878, 2.398, 18.93], [1.794, 5.565, 10.546], [10.373, 2.768, 14.368]]}, "run_times": ["melt and quench of 2 cells with the learned potential PET-MAD, 64 runs (160 atoms): 2,060 to 5,392 s each on 4 vCPUs (AMD EPYC, Intel Xeon).", "r²SCAN relaxation, 127 runs (160 atoms): 83 to 706 s each on 16 vCPUs (AMD EPYC, Intel Xeon).", "HSE06 single point, 4 runs (160 atoms): 406 to 810 s each on 16 vCPUs (AMD EPYC, Intel Xeon)."]}